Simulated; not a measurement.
{"material": "amorphous La₀.₈Sr₀.₂O₁.₄ on 4H-SiC", "family": "amorphous insulators on GaN and silicon carbide", "design": {"channel": "4H-SiC", "host": "La", "guest": "Sr", "share": 0.2, "nitrogen": 0}, "what": "one periodic stack of partly crystallised La₀.₈Sr₀.₂O₁.₄ and 4H-SiC(0001), with two interfaces", "formula": "La28Sr7C120H24O61Si120", "method": "Quenched from the melt with the learned potential PET-MAD, and partly relaxed in r²SCAN with the channel's inner planes held. The barriers use this stack's line-up, HSE06 edges for the channel, and dielectric-dependent PBE0 edges for the vibrating glass. The channel is two mirrored halves, whose backs are capped with hydrogen and face each other across a gap.", "check_against_measurements": {"summary": "Barriers for holes were compared with 18 photoemission values from three groups, mostly of simple oxides on GaN. A change of insulator within one group's values was 0.63 eV off, against 1.03 eV for predicting no change, but among the metal oxides alone it was hardly better than predicting no change. Barriers for electrons failed the same check (1.6 eV off, no better than no change), and oxynitrides, the interface's own dipole and the other properties are unchecked.", "properties": {"barrier for holes": {"bar": "missed, with an error in a change of 0.63 eV, where 0.5 was allowed and predicting no change gives 1.03", "least_change_taken_as_resolved": "0.65 eV"}}, "failed": {"barrier for electrons": "an error in a change of 1.63 eV, against a bar of 0.50 and 1.60 for predicting no change"}}, "known_limit": "Against 12 measured cases on GaN and SiC, ten of this method's conduction edges were within about 0.8 eV, as often high as low. MgO's was about 3 eV too low, and that of an oxide of Al and Ti 1.5 eV too high. So a change in the barrier for electrons between insulators was no better than predicting none.", "caveats": ["By our own rule, a cell is partly crystallised if its cations' strongest Bragg peak is over half a perfect crystal's. Glassy ones have 0.15 to 0.4 of it, and some lie between.", "The hybrid's gaps of these glasses can miss those of real films by about 2 eV either way. Silica's is 9.9 eV against a measured 8.9 (Afanas'ev and Stesmans, 2000), and MgO's barriers on GaN are 2.3 eV for holes and 0.1 for electrons, against a measured 1.2 and 2.8 (Supardan and colleagues, 2019)."], "caution": "Some of these results are doubtful; see the notes after them.", "quench_ps": 13.8, "partly_crystallised": true, "strongest_bragg_peak_of_the_cations": 0.622, "barriers_ev": {"electrons": 0.163, "holes": 1.632}, "r2scan_gap_at_one_k_point_ev": 1.822, "largest_force_left_ev_angstrom": 0.065, "structure_from_learned_potential": {"lattice_angstrom": [[9.228, 5.328, 0.0], [-9.228, 5.328, 0.0], [0.0, 0.0, 46.337]], "sites_fractional": [["Si", 0.002, 0.4989, 0.5923], ["Si", 0.1613, 0.8288, 0.5921], ["Si", 0.0041, 0.0024, 0.5862], ["Si", 0.1698, 0.3324, 0.5907], ["Si", 0.327, 0.6651, 0.5911], ["Si", 0.3326, 0.1636, 0.5942], ["Si", 0.5001, 0.5059, 0.5922], ["Si", 0.6694, 0.8366, 0.5917], ["Si", 0.5005, 0.0005, 0.5931], ["Si", 0.669, 0.3361, 0.5947], ["Si", 0.8313, 0.6724, 0.5911], ["Si", 0.8394, 0.1699, 0.5924], ["C", 0.1635, 0.6655, 0.5772], ["C", 0.3322, 0.9981, 0.579], ["C", 0.1721, 0.1683, 0.5769], ["C", 0.3329, 0.5011, 0.5774], ["C", 0.4999, 0.8333, 0.5788], ["C", 0.5003, 0.3343, 0.58], ["C", 0.666, 0.6698, 0.5772], ["C", 0.8341, 0.0022, 0.5772], ["C", 0.6693, 0.1689, 0.5795], ["C", 0.8341, 0.5026, 0.5794], ["C", 0.9995, 0.833, 0.5764], ["C", 0.0026, 0.3339, 0.5776], ["Si", 0.1659, 0.6664, 0.5371], ["Si", 0.3333, 0.9998, 0.538], ["Si", 0.1681, 0.1669, 0.5366], ["Si", 0.3333, 0.5003, 0.5371], ["Si", 0.4998, 0.8334, 0.5377], ["Si", 0.5001, 0.3332, 0.5384], ["Si", 0.6661, 0.667, 0.537], ["Si", 0.8332, 0.0003, 0.5366], ["Si", 0.667, 0.1674, 0.5381], ["Si", 0.8331, 0.5, 0.538], ["Si", 0.0001, 0.8332, 0.5363], ["Si", 0.0002, 0.3336, 0.5372], ["C", 0.1667, 0.5, 0.5236], ["C", 0.3333, 0.8333, 0.5236], ["C", 0.1667, 1.0, 0.5236], ["C", 0.3333, 0.3333, 0.5236], ["C", 0.5, 0.6667, 0.5236], ["C", 0.5, 0.1667, 0.5236], ["C", 0.6667, 0.5, 0.5236], ["C", 0.8333, 0.8333, 0.5236], ["C", 0.6667, 1.0, 0.5236], ["C", 0.8333, 0.3333, 0.5236], ["C", 0.0, 0.6667, 0.5236], ["C", 0.0, 0.1667, 0.5236], ["Si", 0.1667, 0.5, 0.4827], ["Si", 0.3333, 0.8333, 0.4827], ["Si", 0.1667, 1.0, 0.4827], ["Si", 0.3333, 0.3333, 0.4827], ["Si", 0.5, 0.6667, 0.4827], ["Si", 0.5, 0.1667, 0.4827], ["Si", 0.6667, 0.5, 0.4827], ["Si", 0.8333, 0.8333, 0.4827], ["Si", 0.6667, 1.0, 0.4827], ["Si", 0.8333, 0.3333, 0.4827], ["Si", 0.0, 0.6667, 0.4827], ["Si", 0.0, 0.1667, 0.4827], ["C", 0.1667, 0.6667, 0.4691], ["C", 0.3333, 0.0, 0.4691], ["C", 0.1667, 0.1667, 0.4691], ["C", 0.3333, 0.5, 0.4691], ["C", 0.5, 0.8333, 0.4691], ["C", 0.5, 0.3333, 0.4691], ["C", 0.6667, 0.6667, 0.4691], ["C", 0.8333, 0.0, 0.4691], ["C", 0.6667, 0.1667, 0.4691], ["C", 0.8333, 0.5, 0.4691], ["C", 0.0, 0.8333, 0.4691], ["C", 0.0, 0.3333, 0.4691], ["Si", 0.1667, 0.6667, 0.4284], ["Si", 0.3333, 0.0, 0.4284], ["Si", 0.1667, 0.1667, 0.4284], ["Si", 0.3333, 0.5, 0.4284], ["Si", 0.5, 0.8333, 0.4284], ["Si", 0.5, 0.3333, 0.4284], ["Si", 0.6667, 0.6667, 0.4284], ["Si", 0.8333, 0.0, 0.4284], ["Si", 0.6667, 0.1667, 0.4284], ["Si", 0.8333, 0.5, 0.4284], ["Si", 0.0, 0.8333, 0.4284], ["Si", 0.0, 0.3333, 0.4284], ["C", 1.0, 0.5, 0.4149], ["C", 0.1667, 0.8333, 0.4149], ["C", 0.0, 0.0, 0.4149], ["C", 0.1667, 0.3333, 0.4149], ["C", 0.3333, 0.6667, 0.4149], ["C", 0.3333, 0.1667, 0.4149], ["C", 0.5, 0.5, 0.4149], ["C", 0.6667, 0.8333, 0.4149], ["C", 0.5, 1.0, 0.4149], ["C", 0.6667, 0.3333, 0.4149], ["C", 0.8333, 0.6667, 0.4149], ["C", 0.8333, 0.1667, 0.4149], ["Si", 1.0, 0.5, 0.3741], ["Si", 0.1667, 0.8333, 0.3741], ["Si", 0.0, 0.0, 0.3741], ["Si", 0.1667, 0.3333, 0.3741], ["Si", 0.3333, 0.6667, 0.3741], ["Si", 0.3333, 0.1667, 0.3741], ["Si", 0.5, 0.5, 0.3741], ["Si", 0.6667, 0.8333, 0.3741], ["Si", 0.5, 1.0, 0.3741], ["Si", 0.6667, 0.3333, 0.3741], ["Si", 0.8333, 0.6667, 0.3741], ["Si", 0.8333, 0.1667, 0.3741], ["C", 0.1667, 0.6667, 0.3604], ["C", 0.3333, 0.0, 0.3604], ["C", 0.1667, 0.1667, 0.3604], ["C", 0.3333, 0.5, 0.3604], ["C", 0.5, 0.8333, 0.3604], ["C", 0.5, 0.3333, 0.3604], ["C", 0.6667, 0.6667, 0.3604], ["C", 0.8333, 0.0, 0.3604], ["C", 0.6667, 0.1667, 0.3604], ["C", 0.8333, 0.5, 0.3604], ["C", 0.0, 0.8333, 0.3604], ["C", 0.0, 0.3333, 0.3604], ["H", 0.1667, 0.6667, 0.3374], ["H", 0.3333, 0.0, 0.3374], ["H", 0.1667, 0.1667, 0.3374], ["H", 0.3333, 0.5, 0.3374], ["H", 0.5, 0.8333, 0.3374], ["H", 0.5, 0.3333, 0.3374], ["H", 0.6667, 0.6667, 0.3374], ["H", 0.8333, 0.0, 0.3374], ["H", 0.6667, 0.1667, 0.3374], ["H", 0.8333, 0.5, 0.3374], ["H", 0.0, 0.8333, 0.3374], ["H", 0.0, 0.3333, 0.3374], ["Si", 0.0001, 0.4995, 0.0055], ["Si", 0.1568, 0.8238, 0.9997], ["Si", 0.0007, 0.0003, 0.9986], ["Si", 0.1713, 0.3418, 0.999], ["Si", 0.3314, 0.6691, 0.0003], ["Si", 0.3337, 0.1708, 0.999], ["Si", 0.4999, 0.5018, 0.0003], ["Si", 0.6628, 0.8338, 0.9981], ["Si", 0.4936, 0.9981, 0.9989], ["Si", 0.6673, 0.3309, 0.9995], ["Si", 0.8305, 0.6658, 0.9986], ["Si", 0.8369, 0.1689, 0.9987], ["C", 0.1658, 0.6663, 0.0151], ["C", 0.3265, 0.9979, 0.0124], ["C", 0.1665, 0.1702, 0.0124], ["C", 0.3347, 0.5036, 0.014], ["C", 0.4988, 0.8351, 0.0133], ["C", 0.5013, 0.3339, 0.0133], ["C", 0.6666, 0.6688, 0.013], ["C", 0.8329, 0.0001, 0.0122], ["C", 0.6661, 0.1642, 0.0127], ["C", 0.8318, 0.5002, 0.0136], ["C", 0.996, 0.8319, 0.0132], ["C", 0.0012, 0.3327, 0.014], ["Si", 0.1669, 0.6671, 0.0554], ["Si", 0.3319, 0.9997, 0.0537], ["Si", 0.1667, 0.1673, 0.0537], ["Si", 0.3338, 0.5005, 0.0544], ["Si", 0.5004, 0.8339, 0.054], ["Si", 0.5, 0.3331, 0.0541], ["Si", 0.6669, 0.6676, 0.0539], ["Si", 0.8329, 0.9997, 0.0535], ["Si", 0.6663, 0.1657, 0.0538], ["Si", 0.8326, 0.5002, 0.0547], ["Si", 0.9991, 0.8334, 0.054], ["Si", 0.0002, 0.3326, 0.0549], ["C", 0.1667, 0.5, 0.0678], ["C", 0.3333, 0.8333, 0.0678], ["C", 0.1667, 1.0, 0.0678], ["C", 0.3333, 0.3333, 0.0678], ["C", 0.5, 0.6667, 0.0678], ["C", 0.5, 0.1667, 0.0678], ["C", 0.6667, 0.5, 0.0678], ["C", 0.8333, 0.8333, 0.0678], ["C", 0.6667, 1.0, 0.0678], ["C", 0.8333, 0.3333, 0.0678], ["C", 0.0, 0.6667, 0.0678], ["C", 0.0, 0.1667, 0.0678], ["Si", 0.1667, 0.5, 0.1087], ["Si", 0.3333, 0.8333, 0.1087], ["Si", 0.1667, 1.0, 0.1087], ["Si", 0.3333, 0.3333, 0.1087], ["Si", 0.5, 0.6667, 0.1087], ["Si", 0.5, 0.1667, 0.1087], ["Si", 0.6667, 0.5, 0.1087], ["Si", 0.8333, 0.8333, 0.1087], ["Si", 0.6667, 1.0, 0.1087], ["Si", 0.8333, 0.3333, 0.1087], ["Si", 0.0, 0.6667, 0.1087], ["Si", 0.0, 0.1667, 0.1087], ["C", 0.1667, 0.6667, 0.1223], ["C", 0.3333, 0.0, 0.1223], ["C", 0.1667, 0.1667, 0.1223], ["C", 0.3333, 0.5, 0.1223], ["C", 0.5, 0.8333, 0.1223], ["C", 0.5, 0.3333, 0.1223], ["C", 0.6667, 0.6667, 0.1223], ["C", 0.8333, 0.0, 0.1223], ["C", 0.6667, 0.1667, 0.1223], ["C", 0.8333, 0.5, 0.1223], ["C", 0.0, 0.8333, 0.1223], ["C", 0.0, 0.3333, 0.1223], ["Si", 0.1667, 0.6667, 0.163], ["Si", 0.3333, 0.0, 0.163], ["Si", 0.1667, 0.1667, 0.163], ["Si", 0.3333, 0.5, 0.163], ["Si", 0.5, 0.8333, 0.163], ["Si", 0.5, 0.3333, 0.163], ["Si", 0.6667, 0.6667, 0.163], ["Si", 0.8333, 0.0, 0.163], ["Si", 0.6667, 0.1667, 0.163], ["Si", 0.8333, 0.5, 0.163], ["Si", 0.0, 0.8333, 0.163], ["Si", 0.0, 0.3333, 0.163], ["C", 1.0, 0.5, 0.1765], ["C", 0.1667, 0.8333, 0.1765], ["C", 0.0, 0.0, 0.1765], ["C", 0.1667, 0.3333, 0.1765], ["C", 0.3333, 0.6667, 0.1765], ["C", 0.3333, 0.1667, 0.1765], ["C", 0.5, 0.5, 0.1765], ["C", 0.6667, 0.8333, 0.1765], ["C", 0.5, 1.0, 0.1765], ["C", 0.6667, 0.3333, 0.1765], ["C", 0.8333, 0.6667, 0.1765], ["C", 0.8333, 0.1667, 0.1765], ["Si", 1.0, 0.5, 0.2174], ["Si", 0.1667, 0.8333, 0.2174], ["Si", 0.0, 0.0, 0.2174], ["Si", 0.1667, 0.3333, 0.2174], ["Si", 0.3333, 0.6667, 0.2174], ["Si", 0.3333, 0.1667, 0.2174], ["Si", 0.5, 0.5, 0.2174], ["Si", 0.6667, 0.8333, 0.2174], ["Si", 0.5, 1.0, 0.2174], ["Si", 0.6667, 0.3333, 0.2174], ["Si", 0.8333, 0.6667, 0.2174], ["Si", 0.8333, 0.1667, 0.2174], ["C", 0.1667, 0.6667, 0.231], ["C", 0.3333, 0.0, 0.231], ["C", 0.1667, 0.1667, 0.231], ["C", 0.3333, 0.5, 0.231], ["C", 0.5, 0.8333, 0.231], ["C", 0.5, 0.3333, 0.231], ["C", 0.6667, 0.6667, 0.231], ["C", 0.8333, 0.0, 0.231], ["C", 0.6667, 0.1667, 0.231], ["C", 0.8333, 0.5, 0.231], ["C", 0.0, 0.8333, 0.231], ["C", 0.0, 0.3333, 0.231], ["H", 0.1667, 0.6667, 0.2541], ["H", 0.3333, 0.0, 0.2541], ["H", 0.1667, 0.1667, 0.2541], ["H", 0.3333, 0.5, 0.2541], ["H", 0.5, 0.8333, 0.2541], ["H", 0.5, 0.3333, 0.2541], ["H", 0.6667, 0.6667, 0.2541], ["H", 0.8333, 0.0, 0.2541], ["H", 0.6667, 0.1667, 0.2541], ["H", 0.8333, 0.5, 0.2541], ["H", 0.0, 0.8333, 0.2541], ["H", 0.0, 0.3333, 0.2541], ["La", 0.0219, 0.8336, 0.8595], ["O", 0.5218, 0.9057, 0.6854], ["O", 0.9991, 0.7764, 0.8083], ["O", 0.5828, 0.6607, 0.8012], ["La", 0.6827, 0.1426, 0.6635], ["O", 0.3001, 0.4383, 0.8351], ["La", 0.2517, 0.9789, 0.9351], ["O", 0.2552, 0.9452, 0.7365], ["O", 0.68, 0.333, 0.9646], ["La", 0.3015, 0.236, 0.8602], ["O", 0.3187, 0.2219, 0.7899], ["O", 0.3226, 0.1532, 0.6292], ["O", 0.5037, 0.529, 0.6266], ["O", 0.8567, 0.1674, 0.6274], ["O", 0.3156, 0.3447, 0.9059], ["O", 0.9768, 0.6071, 0.8806], ["Sr", 0.1726, 0.5237, 0.73], ["La", 0.9888, 0.5597, 0.7948], ["O", 0.8639, 0.1, 0.7891], ["La", 0.7272, 0.3839, 0.7268], ["O", 0.1706, 0.5137, 0.7809], ["O", 0.7361, 0.3936, 0.7849], ["O", 0.9283, 0.1135, 0.6822], ["O", 0.9717, 0.5847, 0.7426], ["La", 0.1177, 0.2754, 0.7965], ["O", 0.458, 0.9611, 0.7878], ["O", 0.71, 0.1563, 0.7427], ["O", 0.884, 0.3828, 0.686], ["La", 0.1593, 0.5189, 0.8621], ["Sr", 0.8327, 0.8601, 0.7959], ["Sr", 0.4893, 0.358, 0.6605], ["O", 0.3088, 0.6592, 0.626], ["O", 0.4971, 0.5028, 0.9653], ["O", 0.3192, 0.675, 0.9659], ["O", 0.417, 0.7175, 0.7445], ["O", 0.6875, 0.8522, 0.6271], ["La", 0.772, 0.3802, 0.8634], ["La", 0.54, 0.4271, 0.7973], ["O", 0.5028, 0.0004, 0.6282], ["La", 0.9957, 0.809, 0.729], ["O", 0.8312, 0.6972, 0.6258], ["La", 0.9237, 0.9491, 0.6491], ["La", 0.6954, 0.1615, 0.7966], ["O", 0.1729, 0.3169, 0.6253], ["O", 0.007, 0.3109, 0.8908], ["O", 0.4394, 0.0553, 0.9023], ["La", 0.5628, 0.6263, 0.7238], ["O", 0.7776, 0.8245, 0.7372], ["La", 0.4744, 0.9601, 0.7314], ["La", 0.8713, 0.089, 0.8612], ["O", 0.5194, 0.1871, 0.6944], ["La", 0.8911, 0.0855, 0.7346], ["O", 0.7098, 0.5535, 0.6931], ["La", 0.5378, 0.3735, 0.9298], ["La", 0.3904, 0.704, 0.7951], ["La", 0.6641, 0.1078, 0.9311], ["Sr", 0.5657, 0.6306, 0.8596], ["La", 0.4013, 0.5997, 0.9307], ["O", 0.4792, 0.9978, 0.9639], ["O", 0.3394, 0.1819, 0.9635], ["O", 0.2729, 0.0076, 0.8443], ["O", 0.6547, 0.8313, 0.9627], ["O", 0.8576, 0.1854, 0.9637], ["O", 0.8083, 0.8412, 0.8528], ["O", 0.0773, 0.985, 0.9022], ["O", 0.8277, 0.6545, 0.9634], ["O", 0.1136, 0.2819, 0.7419], ["La", 0.4795, 0.7047, 0.6566], ["O", 0.5665, 0.3944, 0.8487], ["O", 0.6762, 0.3412, 0.6303], ["Sr", 0.2899, 0.2025, 0.7355], ["O", 0.0066, 0.9977, 0.9633], ["O", 0.528, 0.4215, 0.7453], ["O", 0.0035, 0.4875, 0.6274], ["O", 0.2318, 0.7177, 0.8297], ["Sr", 0.3011, 0.9587, 0.6608], ["La", 0.4235, 0.927, 0.8611], ["O", 0.0766, 0.1186, 0.8375], ["O", 0.1336, 0.8128, 0.6264], ["O", 0.1772, 0.3635, 0.9642], ["O", 0.6613, 0.109, 0.8486], ["O", 0.3903, 0.7028, 0.8837], ["O", 0.9467, 0.3707, 0.8288], ["O", 0.1336, 0.7906, 0.9651], ["O", 0.7994, 0.0147, 0.9087], ["La", 0.8154, 0.8208, 0.9294], ["O", 0.3445, 0.5075, 0.6895], ["Sr", 0.9318, 0.5236, 0.9381], ["La", 0.0662, 0.1996, 0.9283], ["La", 0.2303, 0.9725, 0.7929], ["O", 0.6203, 0.6108, 0.9099], ["O", 0.727, 0.3394, 0.9096], ["La", 0.9041, 0.5927, 0.6589], ["La", 0.0713, 0.3568, 0.6619], ["O", 0.054, 0.0003, 0.7616], ["O", 0.0269, 0.8515, 0.6797]]}, "structure_after_r2scan": {"lattice_angstrom": [[9.228, 5.328, 0.0], [-9.228, 5.328, 0.0], [0.0, 0.0, 46.337]], "sites_fractional": [["Si", 0.9989, 0.4994, 0.5919], ["Si", 0.166, 0.8316, 0.5931], ["Si", 0.0014, 0.9978, 0.5802], ["Si", 0.1627, 0.3276, 0.591], ["Si", 0.3235, 0.6596, 0.5919], ["Si", 0.3358, 0.1674, 0.5942], ["Si", 0.4983, 0.5077, 0.5922], ["Si", 0.6768, 0.8348, 0.5912], ["Si", 0.5012, 0.9972, 0.5947], ["Si", 0.6678, 0.3325, 0.5935], ["Si", 0.8261, 0.6612, 0.5907], ["Si", 0.8354, 0.1691, 0.5909], ["C", 0.1638, 0.667, 0.5777], ["C", 0.3346, 0.9995, 0.5799], ["C", 0.1699, 0.165, 0.5772], ["C", 0.3279, 0.4961, 0.5778], ["C", 0.5008, 0.8296, 0.5803], ["C", 0.5005, 0.3361, 0.58], ["C", 0.6662, 0.6672, 0.5766], ["C", 0.836, 0.0028, 0.5762], ["C", 0.6653, 0.1643, 0.579], ["C", 0.832, 0.4977, 0.5781], ["C", 0.9982, 0.8289, 0.5776], ["C", 0.0003, 0.3339, 0.5775], ["Si", 0.1665, 0.6668, 0.5374], ["Si", 0.3346, 0.0, 0.5384], ["Si", 0.1687, 0.1676, 0.536], ["Si", 0.3321, 0.4996, 0.5374], ["Si", 0.4996, 0.832, 0.5383], ["Si", 0.5006, 0.3337, 0.5384], ["Si", 0.6656, 0.6659, 0.5368], ["Si", 0.8326, 0.0005, 0.5355], ["Si", 0.6659, 0.1665, 0.538], ["Si", 0.8323, 0.4987, 0.5375], ["Si", 0.9998, 0.8312, 0.536], ["Si", 0.0001, 0.3345, 0.5372], ["C", 0.1667, 0.5, 0.5236], ["C", 0.3333, 0.8333, 0.5236], ["C", 0.1667, 1.0, 0.5236], ["C", 0.3333, 0.3333, 0.5236], ["C", 0.5, 0.6667, 0.5236], ["C", 0.5, 0.1667, 0.5236], ["C", 0.6667, 0.5, 0.5236], ["C", 0.8333, 0.8333, 0.5236], ["C", 0.6667, 1.0, 0.5236], ["C", 0.8333, 0.3333, 0.5236], ["C", 0.0, 0.6667, 0.5236], ["C", 0.0, 0.1667, 0.5236], ["Si", 0.1667, 0.5, 0.4827], ["Si", 0.3333, 0.8333, 0.4827], ["Si", 0.1667, 1.0, 0.4827], ["Si", 0.3333, 0.3333, 0.4827], ["Si", 0.5, 0.6667, 0.4827], ["Si", 0.5, 0.1667, 0.4827], ["Si", 0.6667, 0.5, 0.4827], ["Si", 0.8333, 0.8333, 0.4827], ["Si", 0.6667, 1.0, 0.4827], ["Si", 0.8333, 0.3333, 0.4827], ["Si", 0.0, 0.6667, 0.4827], ["Si", 0.0, 0.1667, 0.4827], ["C", 0.1667, 0.6667, 0.4691], ["C", 0.3333, 0.0, 0.4691], ["C", 0.1667, 0.1667, 0.4691], ["C", 0.3333, 0.5, 0.4691], ["C", 0.5, 0.8333, 0.4691], ["C", 0.5, 0.3333, 0.4691], ["C", 0.6667, 0.6667, 0.4691], ["C", 0.8333, 0.0, 0.4691], ["C", 0.6667, 0.1667, 0.4691], ["C", 0.8333, 0.5, 0.4691], ["C", 0.0, 0.8333, 0.4691], ["C", 0.0, 0.3333, 0.4691], ["Si", 0.1667, 0.6667, 0.4284], ["Si", 0.3333, 0.0, 0.4284], ["Si", 0.1667, 0.1667, 0.4284], ["Si", 0.3333, 0.5, 0.4284], ["Si", 0.5, 0.8333, 0.4284], ["Si", 0.5, 0.3333, 0.4284], ["Si", 0.6667, 0.6667, 0.4284], ["Si", 0.8333, 0.0, 0.4284], ["Si", 0.6667, 0.1667, 0.4284], ["Si", 0.8333, 0.5, 0.4284], ["Si", 0.0, 0.8333, 0.4284], ["Si", 0.0, 0.3333, 0.4284], ["C", 1.0, 0.5, 0.4149], ["C", 0.1667, 0.8333, 0.4149], ["C", 0.0, 0.0, 0.4149], ["C", 0.1667, 0.3333, 0.4149], ["C", 0.3333, 0.6667, 0.4149], ["C", 0.3333, 0.1667, 0.4149], ["C", 0.5, 0.5, 0.4149], ["C", 0.6667, 0.8333, 0.4149], ["C", 0.5, 1.0, 0.4149], ["C", 0.6667, 0.3333, 0.4149], ["C", 0.8333, 0.6667, 0.4149], ["C", 0.8333, 0.1667, 0.4149], ["Si", 1.0, 0.5, 0.3741], ["Si", 0.1667, 0.8333, 0.3741], ["Si", 0.0, 0.0, 0.3741], ["Si", 0.1667, 0.3333, 0.3741], ["Si", 0.3333, 0.6667, 0.3741], ["Si", 0.3333, 0.1667, 0.3741], ["Si", 0.5, 0.5, 0.3741], ["Si", 0.6667, 0.8333, 0.3741], ["Si", 0.5, 1.0, 0.3741], ["Si", 0.6667, 0.3333, 0.3741], ["Si", 0.8333, 0.6667, 0.3741], ["Si", 0.8333, 0.1667, 0.3741], ["C", 0.1667, 0.6667, 0.3604], ["C", 0.3333, 0.0, 0.3604], ["C", 0.1667, 0.1667, 0.3604], ["C", 0.3333, 0.5, 0.3604], ["C", 0.5, 0.8333, 0.3604], ["C", 0.5, 0.3333, 0.3604], ["C", 0.6667, 0.6667, 0.3604], ["C", 0.8333, 0.0, 0.3604], ["C", 0.6667, 0.1667, 0.3604], ["C", 0.8333, 0.5, 0.3604], ["C", 0.0, 0.8333, 0.3604], ["C", 0.0, 0.3333, 0.3604], ["H", 0.1667, 0.6667, 0.3374], ["H", 0.3333, 0.0, 0.3374], ["H", 0.1667, 0.1667, 0.3374], ["H", 0.3333, 0.5, 0.3374], ["H", 0.5, 0.8333, 0.3374], ["H", 0.5, 0.3333, 0.3374], ["H", 0.6667, 0.6667, 0.3374], ["H", 0.8333, 0.0, 0.3374], ["H", 0.6667, 0.1667, 0.3374], ["H", 0.8333, 0.5, 0.3374], ["H", 0.0, 0.8333, 0.3374], ["H", 0.0, 0.3333, 0.3374], ["Si", 0.001, 0.4996, 0.0099], ["Si", 0.1571, 0.8243, 0.9997], ["Si", 0.0013, 0.0011, 0.9989], ["Si", 0.1726, 0.3422, 0.9993], ["Si", 0.333, 0.6682, 0.0002], ["Si", 0.3341, 0.1711, 0.999], ["Si", 0.501, 0.5013, 0.0003], ["Si", 0.6638, 0.8337, 0.998], ["Si", 0.4953, 0.998, 0.9991], ["Si", 0.6677, 0.3297, 0.9997], ["Si", 0.8318, 0.6677, 0.9984], ["Si", 0.8374, 0.1689, 0.9993], ["C", 0.1671, 0.6666, 0.0151], ["C", 0.3275, 0.9979, 0.0122], ["C", 0.1672, 0.1706, 0.0125], ["C", 0.336, 0.5035, 0.0141], ["C", 0.4993, 0.8345, 0.0132], ["C", 0.5023, 0.3338, 0.0133], ["C", 0.6675, 0.6686, 0.0129], ["C", 0.8334, 0.0001, 0.0124], ["C", 0.6667, 0.1641, 0.013], ["C", 0.833, 0.5006, 0.0134], ["C", 0.997, 0.8326, 0.0133], ["C", 0.002, 0.3334, 0.0144], ["Si", 0.1678, 0.6676, 0.0557], ["Si", 0.3317, 0.9998, 0.0535], ["Si", 0.1672, 0.1675, 0.0536], ["Si", 0.3344, 0.5006, 0.0543], ["Si", 0.5006, 0.8335, 0.0538], ["Si", 0.4999, 0.3327, 0.0539], ["Si", 0.6672, 0.668, 0.0537], ["Si", 0.8325, 0.9992, 0.0534], ["Si", 0.6659, 0.165, 0.0538], ["Si", 0.8324, 0.5003, 0.0551], ["Si", 0.9991, 0.8338, 0.0539], ["Si", 0.0004, 0.3322, 0.0554], ["C", 0.1667, 0.5, 0.0678], ["C", 0.3333, 0.8333, 0.0678], ["C", 0.1667, 1.0, 0.0678], ["C", 0.3333, 0.3333, 0.0678], ["C", 0.5, 0.6667, 0.0678], ["C", 0.5, 0.1667, 0.0678], ["C", 0.6667, 0.5, 0.0678], ["C", 0.8333, 0.8333, 0.0678], ["C", 0.6667, 1.0, 0.0678], ["C", 0.8333, 0.3333, 0.0678], ["C", 0.0, 0.6667, 0.0678], ["C", 0.0, 0.1667, 0.0678], ["Si", 0.1667, 0.5, 0.1087], ["Si", 0.3333, 0.8333, 0.1087], ["Si", 0.1667, 1.0, 0.1087], ["Si", 0.3333, 0.3333, 0.1087], ["Si", 0.5, 0.6667, 0.1087], ["Si", 0.5, 0.1667, 0.1087], ["Si", 0.6667, 0.5, 0.1087], ["Si", 0.8333, 0.8333, 0.1087], ["Si", 0.6667, 1.0, 0.1087], ["Si", 0.8333, 0.3333, 0.1087], ["Si", 0.0, 0.6667, 0.1087], ["Si", 0.0, 0.1667, 0.1087], ["C", 0.1667, 0.6667, 0.1223], ["C", 0.3333, 0.0, 0.1223], ["C", 0.1667, 0.1667, 0.1223], ["C", 0.3333, 0.5, 0.1223], ["C", 0.5, 0.8333, 0.1223], ["C", 0.5, 0.3333, 0.1223], ["C", 0.6667, 0.6667, 0.1223], ["C", 0.8333, 0.0, 0.1223], ["C", 0.6667, 0.1667, 0.1223], ["C", 0.8333, 0.5, 0.1223], ["C", 0.0, 0.8333, 0.1223], ["C", 0.0, 0.3333, 0.1223], ["Si", 0.1667, 0.6667, 0.163], ["Si", 0.3333, 0.0, 0.163], ["Si", 0.1667, 0.1667, 0.163], ["Si", 0.3333, 0.5, 0.163], ["Si", 0.5, 0.8333, 0.163], ["Si", 0.5, 0.3333, 0.163], ["Si", 0.6667, 0.6667, 0.163], ["Si", 0.8333, 0.0, 0.163], ["Si", 0.6667, 0.1667, 0.163], ["Si", 0.8333, 0.5, 0.163], ["Si", 0.0, 0.8333, 0.163], ["Si", 0.0, 0.3333, 0.163], ["C", 1.0, 0.5, 0.1765], ["C", 0.1667, 0.8333, 0.1765], ["C", 0.0, 0.0, 0.1765], ["C", 0.1667, 0.3333, 0.1765], ["C", 0.3333, 0.6667, 0.1765], ["C", 0.3333, 0.1667, 0.1765], ["C", 0.5, 0.5, 0.1765], ["C", 0.6667, 0.8333, 0.1765], ["C", 0.5, 1.0, 0.1765], ["C", 0.6667, 0.3333, 0.1765], ["C", 0.8333, 0.6667, 0.1765], ["C", 0.8333, 0.1667, 0.1765], ["Si", 1.0, 0.5, 0.2174], ["Si", 0.1667, 0.8333, 0.2174], ["Si", 0.0, 0.0, 0.2174], ["Si", 0.1667, 0.3333, 0.2174], ["Si", 0.3333, 0.6667, 0.2174], ["Si", 0.3333, 0.1667, 0.2174], ["Si", 0.5, 0.5, 0.2174], ["Si", 0.6667, 0.8333, 0.2174], ["Si", 0.5, 1.0, 0.2174], ["Si", 0.6667, 0.3333, 0.2174], ["Si", 0.8333, 0.6667, 0.2174], ["Si", 0.8333, 0.1667, 0.2174], ["C", 0.1667, 0.6667, 0.231], ["C", 0.3333, 0.0, 0.231], ["C", 0.1667, 0.1667, 0.231], ["C", 0.3333, 0.5, 0.231], ["C", 0.5, 0.8333, 0.231], ["C", 0.5, 0.3333, 0.231], ["C", 0.6667, 0.6667, 0.231], ["C", 0.8333, 0.0, 0.231], ["C", 0.6667, 0.1667, 0.231], ["C", 0.8333, 0.5, 0.231], ["C", 0.0, 0.8333, 0.231], ["C", 0.0, 0.3333, 0.231], ["H", 0.1667, 0.6667, 0.2541], ["H", 0.3333, 0.0, 0.2541], ["H", 0.1667, 0.1667, 0.2541], ["H", 0.3333, 0.5, 0.2541], ["H", 0.5, 0.8333, 0.2541], ["H", 0.5, 0.3333, 0.2541], ["H", 0.6667, 0.6667, 0.2541], ["H", 0.8333, 0.0, 0.2541], ["H", 0.6667, 0.1667, 0.2541], ["H", 0.8333, 0.5, 0.2541], ["H", 0.0, 0.8333, 0.2541], ["H", 0.0, 0.3333, 0.2541], ["La", 0.0398, 0.8502, 0.8604], ["O", 0.6111, 0.9476, 0.6886], ["O", 0.0221, 0.7997, 0.8094], ["O", 0.6075, 0.696, 0.8032], ["La", 0.7249, 0.1876, 0.6642], ["O", 0.3208, 0.4588, 0.835], ["La", 0.2641, 0.9796, 0.936], ["O", 0.2825, 0.9724, 0.7206], ["O", 0.6855, 0.3338, 0.9649], ["La", 0.3211, 0.2605, 0.8595], ["O", 0.349, 0.2514, 0.7903], ["O", 0.3267, 0.171, 0.6292], ["O", 0.4985, 0.5407, 0.6262], ["O", 0.8454, 0.1593, 0.6256], ["O", 0.331, 0.3494, 0.9068], ["O", 0.9936, 0.6179, 0.8803], ["Sr", 0.1897, 0.5505, 0.7299], ["La", 0.0109, 0.5851, 0.7953], ["O", 0.8882, 0.1248, 0.7865], ["La", 0.7596, 0.4249, 0.7271], ["O", 0.1938, 0.5403, 0.781], ["O", 0.7575, 0.42, 0.7854], ["O", 0.9672, 0.1734, 0.6804], ["O", 0.9985, 0.6227, 0.7446], ["La", 0.1396, 0.2984, 0.7956], ["O", 0.4762, 0.9924, 0.7841], ["O", 0.7386, 0.1922, 0.7416], ["O", 0.9418, 0.4445, 0.688], ["La", 0.1775, 0.5381, 0.8616], ["Sr", 0.862, 0.8881, 0.7951], ["Sr", 0.536, 0.399, 0.6589], ["O", 0.2998, 0.6455, 0.627], ["O", 0.4983, 0.5001, 0.9654], ["O", 0.3169, 0.6716, 0.9657], ["O", 0.4396, 0.7483, 0.7436], ["O", 0.7187, 0.8595, 0.6256], ["La", 0.786, 0.3936, 0.863], ["La", 0.5654, 0.4616, 0.7964], ["O", 0.5046, 0.9905, 0.6302], ["La", 0.0259, 0.8442, 0.727], ["O", 0.8183, 0.6636, 0.6253], ["La", 0.9724, 0.0336, 0.6466], ["La", 0.7196, 0.1868, 0.7952], ["O", 0.1469, 0.2941, 0.6256], ["O", 0.0401, 0.3233, 0.8893], ["O", 0.4565, 0.0701, 0.904], ["La", 0.5937, 0.6712, 0.7214], ["O", 0.8084, 0.859, 0.7387], ["La", 0.5025, 0.9908, 0.7291], ["La", 0.892, 0.1063, 0.861], ["O", 0.5576, 0.223, 0.6931], ["La", 0.913, 0.1172, 0.7322], ["O", 0.7462, 0.5914, 0.6935], ["La", 0.5486, 0.3769, 0.9297], ["La", 0.4154, 0.7345, 0.7937], ["La", 0.6764, 0.1153, 0.932], ["Sr", 0.5849, 0.6519, 0.86], ["La", 0.4125, 0.6045, 0.9311], ["O", 0.4854, 0.0001, 0.9641], ["O", 0.3403, 0.1825, 0.9634], ["O", 0.2952, 0.0301, 0.8463], ["O", 0.6571, 0.8312, 0.9626], ["O", 0.8638, 0.1914, 0.9647], ["O", 0.8294, 0.8579, 0.855], ["O", 0.0879, 0.9874, 0.9041], ["O", 0.83, 0.655, 0.9633], ["O", 0.1395, 0.3067, 0.7414], ["La", 0.5087, 0.7607, 0.6525], ["O", 0.5866, 0.4156, 0.8484], ["O", 0.6726, 0.329, 0.6287], ["Sr", 0.3186, 0.2304, 0.7355], ["O", 0.0075, 0.9989, 0.9637], ["O", 0.5536, 0.4623, 0.7444], ["O", 0.998, 0.4955, 0.6271], ["O", 0.2611, 0.7477, 0.8298], ["Sr", 0.3134, 0.0001, 0.6629], ["La", 0.4438, 0.9443, 0.8625], ["O", 0.0942, 0.1288, 0.8352], ["O", 0.1478, 0.8267, 0.6278], ["O", 0.176, 0.3661, 0.9647], ["O", 0.6788, 0.1196, 0.8473], ["O", 0.403, 0.7174, 0.8851], ["O", 0.9634, 0.3865, 0.8282], ["O", 0.1337, 0.787, 0.9652], ["O", 0.8173, 0.0306, 0.9088], ["La", 0.8243, 0.8288, 0.9293], ["O", 0.3681, 0.5667, 0.687], ["Sr", 0.9436, 0.5322, 0.9385], ["La", 0.0828, 0.204, 0.9286], ["La", 0.255, 0.0019, 0.7962], ["O", 0.6294, 0.6169, 0.9102], ["O", 0.7462, 0.3487, 0.9094], ["La", 0.9452, 0.6469, 0.6598], ["La", 0.1313, 0.4329, 0.6603], ["O", 0.0984, 0.0255, 0.7614], ["O", 0.0412, 0.9067, 0.6776]]}, "definitions": "The barrier for holes is the channel's valence edge less the insulator's, and that for electrons is the insulator's conduction edge less the channel's. By our own rule, the glass's valence edge passes over one filled level for every 20 anions, which in oxides usually puts it 0.2 to 0.7 eV under the highest, and with nitrogen can put it further. Its conduction edge passes over up to as many empty levels that are spread over fewer than ten atoms.", "notes_on_the_results": {"caveats": ["Half or more of this design's stacks partly crystallised, so its mean barriers aren't those of a wholly amorphous insulator."]}, "run_times": ["r²SCAN and HSE06 on the channel's crystal (8 atoms): 8 s on 16 vCPUs (Intel Xeon).", "melt, quench and vibrations of the glass with PET-MAD, 6 runs (96 atoms): 636 to 1,810 s each on 4 vCPUs (AMD EPYC, Intel Xeon).", "r²SCAN relaxation of the glass in the DFT code, 6 runs (96 atoms): 175 to 1,143 s each on 16 vCPUs (Intel Xeon).", "levels of the glass in the DFT code, once with HSE06 and twice with dielectric-dependent PBE0, 6 runs (96 atoms): 514 to 843 s each on 16 vCPUs (Intel Xeon).", "melt and quench of the insulator on the channel with PET-MAD, 10 runs (264 atoms): 719 to 1,829 s each on 16 vCPUs (AMD EPYC, Intel Xeon).", "r²SCAN relaxation of the stack in the DFT code, 10 runs (360 atoms): 271 to 690 s each on 16 vCPUs (AMD EPYC, Intel Xeon)."]}